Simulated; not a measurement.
{"what": "the Ga 2p, Al 2p and N 1s XPS lines at a defect", "defect": "a vacancy of N", "place": "3.5 Å into the Al₀.₂₅Ga₀.₇₅N from interface 1, the Ga face, (0001), of GaN under Al₀.₂₅Ga₀.₇₅N", "stack": "Al₀.₂₅Ga₀.₇₅N on GaN(0001)", "series": ["XPS lines: the N vacancy in a stack of Al₀.₂₅Ga₀.₇₅N on GaN(0001), by its depth at interface 1, the Ga face, (0001), of GaN under Al₀.₂₅Ga₀.₇₅N"], "model": "The clean cell has 320 atoms and is 12.7 × 11.0 Å in the plane. It repeats 13 Å of GaN and 13 Å of Al₀.₂₅Ga₀.₇₅N, with no vacuum. The cell is a coherent (0001) superlattice of 13 Å of GaN and 13 Å of Al₀.₂₅Ga₀.₇₅N, with GaN's r²SCAN lattice constant in the plane (a = 3.184 Å). The Al₀.₂₅Ga₀.₇₅N is stretched by 0.7%. An alloy is ordered, so that each site's four neighbours have their sublattice's mean composition, and its band edges differ somewhat from a random one's. The stack has no carriers to screen its interfaces' polarisation charges, so each layer has a field, and there is no electron gas. It was built from the ideal lattices, and r²SCAN relaxed its atoms and its period.", "method": "XPS binding energies by ΔSCF in VASP 6.6.1, with plane waves to 420 eV and PAW potentials, in the screened hybrid HSE06, the meta-GGA r²SCAN and the GGA PBEsol, each self-consistent. A binding energy is the total energy with one core electron taken from one atom, less the ground state's, with the atoms held. The valence electrons relax about the hole. The hole is spherical and has no spin, and the other core electrons are frozen, so there are no multiplets, spin–orbit splittings, satellites or widths. The structures were relaxed beforehand in our DFT code's HSE06. The runs have the one k-point (¼, ¼, ¼). The electron leaves the cell, and the hole's periodic images are removed by this study's own solution of Komsa and Pasquarello's model, with the layers' calculated optical permittivities. That leaves a lone hole at its nearest interface, with the thick layer on each side going on for ever, and with any layer of under 8.5 Å between them as it is. No layer has free carriers. The defect has the lowest form that a search found near its site, from starts that were built by rule or proposed by learned potentials. It's named as it was built, and its bonds show what it became. Only a few of the added and near atoms have a hole. Most near ones were picked for a bond to an added atom or for the largest change of their potential in our DFT code, so they aren't typical. Each charge has the spin that a search for lower electronic states found in our DFT code, and keeps it with the hole. Of the charges that stayed at the defect, those given are up to three that HSE06 has lowest as the Fermi level crosses the gap of GaN, with the one at its top, and the neutral one of a bare O vacancy. None under −4 was tried, and those over +4 only for some impurities and added protons. The defect's own images are removed by that model too, with static permittivities, and its cell is lined up with the clean stack at the far atoms. The PAW files are Al_GW, Ga_d and N. VASP's warning from BRMIX comes once, as a charged cell's run starts from neutral atoms' densities, and is harmless there. Where mixing didn't settle, a run went on by direct minimisation, and any error from FEXCP is that first try's.", "known_errors": "Against measurements, this study's HSE06 values (r²SCAN's at metals) were off on average by 0.32 eV (28.4%) in 55 shifts of atoms at interfaces or defects (with the right sign in 50 of the 51 of 0.3 eV or more), 0.33 eV (12.1%) in 16 shifts between layers (with the right sign in 16 of the 16 of 0.3 eV or more) and 0.42 eV (42% of a typical shift of 1 eV) in 38 lines counted from another element's or from a metal's Fermi level. Our marks are 25% with nine right signs in ten for each of the first two groups, and 0.5 eV for the third. By those, the first misses. Without GeO₂'s values, whose miss led us to change Ge's PAW file, the first group was 0.29 eV (26.6%) off, and the first misses. 49 more measured values have no calculated one. A measured peak's assignment to a bonding is itself often inferred, and some were measured on another shell, as Ga's and Ge's 3d. Of the shifts in the first two groups, Ga's 6 were 0.39 eV (55%) off, too small. As a test of the frozen core, HSE06's shifts between gas molecules were set against all-electron ΔSCF in PySCF: Ga 2p was, on average over 2 shifts, 0.08 eV (5%) too large; Al 2p was, on average over 2 shifts, 0.15 eV (12%) off; N 1s was, on average over 5 shifts, 0.07 eV (2%) off. In r²SCAN, a cell of twice the area moved six shifts in three clean stacks by up to 0.04 eV (4% of a shift of 1 eV), and a 4 × 4 mesh of k-points by up to 0.01. A shift between two layers includes this model's interface dipole. Its error can only be judged from the band offsets, which have the functional's own error too. Over this study's defects the size checks average 0.02, 0.03 and 0.07 eV at charges 0, ±1 and ±2 (about 9, 3 and 6% of the initial-state changes), though far-reaching forms have none. At ±3 and ±4, where few have one, the correction for the defect's images averages 0.4 eV (25%). No higher charge has one, so those are the least sure. ", "notes": ["No value is given where the hole pulls an empty level under the filled ones, and draws electrons into it, which sudden photoemission need not do. That is so in r²SCAN for Ga221 in charge +3.", "A hole and its periodic images can pull an empty level under the filled ones, and the lowest state then has electrons in that level, which sudden photoemission need not put there. Where that happened or was likely, or the run didn't settle, the value is instead that of the state which direct minimisation reaches from the ground state's orbitals, with no empty bands, of which VASP warns. That is so in PBEsol for Ga221 in charge +3."], "conventions": "A shift is positive where the binding energy is higher, and counts from a layer's mean line in the clean stack: Ga 2p and N 1s from that of the GaN and Al 2p from that of the Al₀.₂₅Ga₀.₇₅N. A mean line is that of the layer's regular inner atoms, with their mean initial state and the mean screening of up to three of them. A shift's initial-state part is that of the core's Kohn–Sham level in the ground state, and its final-state part is the rest, which comes from how the hole is screened. Each binding energy is calculated as a difference from the same line in a gas, and put on an absolute scale by the measured Al 2p at 79.33 eV in Al(C₅H₇O₂)₃ (as given in Schaaf, Lawrence Berkeley Laboratory preprint LBL-4176, 1975, on an old scale that is probably about 0.2 eV low) and N 1s at 405.56 eV in NH₃ (as given in Huang, J. Chem. Theory Comput., 20, 7990, 2024). A shift uses no measured value. The valence edge of GaN is its bulk's, at the layer's middle in the clean stack, in each functional's own bands, and a crystal's includes spin–orbit coupling. Its distance from this cell's last filled level is our DFT code's, with r²SCAN's for PBEsol. A measurement from the Fermi level is higher by that level's height over the edge. An IAO charge is an atom's charge in our DFT code's intrinsic atomic orbitals, in HSE06, without the hole. Atoms keep their numbers in the clean stack. A depth counts from the plane that divides two layers, which an interface's own atoms can lie on either side of. Interface 1 is the Ga face, (0001), of GaN under Al₀.₂₅Ga₀.₇₅N. Interface 2 is the N face, (000-1), of GaN against Al₀.₂₅Ga₀.₇₅N. Added atoms follow the last. A change is an atom's binding energy with the defect, less its own in the clean stack. Places in Å count from the defect's centre, with z across the layers. A size check is what a cell of twice the area, relaxed again, would add to a line's initial-state part, going by the potential at that atom in our DFT code's HSE06. The values don't include it.", "mean_lines_of_the_clean_stack": [{"line": "Ga 2p", "layer": "GaN", "inner_atoms": 48, "of_which_a_hole_counts_in_the_mean": 1, "shift_eV": "the zero", "Ga 2p binding energy from the valence edge of GaN, less that of gaseous GaCl₃ from the vacuum, eV": {"HSE06": -11.14, "r²SCAN": -10.56, "PBEsol": -10.24}, "standard_deviation_of_their_initial_state_shifts_in_PBEsol_eV": 0.02, "slope_of_the_layer's_initial_state_shifts_along_z_in_PBEsol_eV_per_nm": 0.08, "part of the line that is screening by the other layers, in the continuum model, eV": 0.0}, {"line": "N 1s", "layer": "GaN", "inner_atoms": 48, "of_which_a_hole_counts_in_the_mean": 1, "shift_eV": "the zero", "N 1s binding energy from the valence edge of GaN, eV": {"HSE06": 395.25, "r²SCAN": 395.71, "PBEsol": 396.17}, "standard_deviation_of_their_initial_state_shifts_in_PBEsol_eV": 0.02, "slope_of_the_layer's_initial_state_shifts_along_z_in_PBEsol_eV_per_nm": 0.08, "part of the line that is screening by the other layers, in the continuum model, eV": 0.0}, {"line": "Al 2p", "layer": "Al₀.₂₅Ga₀.₇₅N", "inner_atoms": 12, "of_which_a_hole_counts_in_the_mean": 1, "shift_eV": "the zero", "Al 2p binding energy from the valence edge of GaN, eV": {"HSE06": 71.57, "r²SCAN": 72.12, "PBEsol": 72.41}, "standard_deviation_of_their_initial_state_shifts_in_PBEsol_eV": 0.02, "slope_of_the_layer's_initial_state_shifts_along_z_in_PBEsol_eV_per_nm": -0.09, "part of the line that is screening by the other layers, in the continuum model, eV": 0.0}, {"line": "Ga 2p", "layer": "Al₀.₂₅Ga₀.₇₅N", "inner_atoms": 36, "of_which_a_hole_counts_in_the_mean": 1, "shift_eV": {"HSE06": 0.1, "r²SCAN": 0.1, "PBEsol": 0.1}, "Ga 2p binding energy from the valence edge of GaN, less that of gaseous GaCl₃ from the vacuum, eV": {"HSE06": -11.04, "r²SCAN": -10.46, "PBEsol": -10.14}, "standard_deviation_of_their_initial_state_shifts_in_PBEsol_eV": 0.02, "slope_of_the_layer's_initial_state_shifts_along_z_in_PBEsol_eV_per_nm": -0.09, "part of the line that is screening by the other layers, in the continuum model, eV": 0.0}, {"line": "N 1s", "layer": "Al₀.₂₅Ga₀.₇₅N", "inner_atoms": 48, "of_which_a_hole_counts_in_the_mean": 1, "shift_eV": {"HSE06": -0.06, "r²SCAN": -0.05, "PBEsol": -0.06}, "N 1s binding energy from the valence edge of GaN, eV": {"HSE06": 395.19, "r²SCAN": 395.66, "PBEsol": 396.1}, "standard_deviation_of_their_initial_state_shifts_in_PBEsol_eV": 0.03, "slope_of_the_layer's_initial_state_shifts_along_z_in_PBEsol_eV_per_nm": -0.09, "part of the line that is screening by the other layers, in the continuum model, eV": 0.0}], "the_same_atoms_in_the_clean_stack": [{"atom": "Ga221", "place": "4.2 Å into the Al₀.₂₅Ga₀.₇₅N from interface 1", "bonds_angstrom": {"N193": 1.951, "N199": 1.955, "N202": 1.955, "N237": 1.958}, "iao_charge": 0.85, "Ga 2p shift, eV": {"HSE06": 0.12, "r²SCAN": 0.12, "PBEsol": 0.11}, "parts_of_PBEsol's_shift_eV": {"initial_state": 0.07, "final_state": 0.04}}, {"atom": "Al177", "place": "1.6 Å into the Al₀.₂₅Ga₀.₇₅N from interface 1", "bonds_angstrom": {"N193": 1.895, "N165": 1.901, "N173": 1.901, "N169": 1.901}, "iao_charge": 1.08, "Al 2p shift, eV": {"HSE06": 0.06, "r²SCAN": 0.06, "PBEsol": 0.05}, "parts_of_PBEsol's_shift_eV": {"initial_state": 0.06, "final_state": -0.01}}, {"atom": "N129", "place": "1.6 Å into the GaN from interface 1", "bonds_angstrom": {"Ga157": 1.945, "Ga153": 1.945, "Ga149": 1.945, "Ga113": 1.954}, "iao_charge": -0.86, "N 1s shift, eV": {"HSE06": 0.03, "r²SCAN": 0.03, "PBEsol": 0.03}, "parts_of_PBEsol's_shift_eV": {"initial_state": 0.03, "final_state": 0.0}}], "with_the_defect": [{"charge": "+3", "net_spin_moment_mu_B": 0, "Fermi levels at which our DFT code's HSE06 has it lowest of the charges that stayed at the defect, in eV over the valence edge of GaN where that layer comes nearest, in a gap of 3.21 eV": [0.0, 0.6], "place": "3.5 Å into the Al₀.₂₅Ga₀.₇₅N from interface 1", "new_bonds_angstrom": {"N129–Al177": 2.21}, "atoms_with_a_hole": [{"atom": "Ga221", "which": "2.4 Å from the defect's centre", "place": "4.3 Å into the Al₀.₂₅Ga₀.₇₅N from interface 1", "bonds_angstrom": {"N202": 1.867, "N199": 1.869, "N237": 1.87}, "bond_angles_degrees": [117, 117, 121], "iao_charge": 0.89, "Ga 2p shift, eV": {"HSE06": 2.03, "PBEsol": 1.78}, "parts_of_PBEsol's_shift_eV": {"initial_state": 2.0, "final_state": -0.22}, "change_eV": {"HSE06": 1.91, "PBEsol": 1.67}, "parts_of_PBEsol's_change_eV": {"initial_state": 1.93, "final_state": -0.26}, "size_check_eV": 0.04}, {"atom": "Al177", "which": "2.7 Å from the defect's centre", "place": "0.8 Å into the Al₀.₂₅Ga₀.₇₅N from interface 1", "bonds_angstrom": {"N173": 1.842, "N165": 1.842, "N169": 1.842, "N129": 2.214}, "iao_charge": 1.11, "Al 2p shift, eV": {"HSE06": 1.62, "r²SCAN": 1.54, "PBEsol": 1.46}, "parts_of_PBEsol's_shift_eV": {"initial_state": 1.5, "final_state": -0.04}, "change_eV": {"HSE06": 1.56, "r²SCAN": 1.48, "PBEsol": 1.41}, "parts_of_PBEsol's_change_eV": {"initial_state": 1.44, "final_state": -0.03}, "size_check_eV": 0.09}, {"atom": "N129", "which": "4.9 Å from the defect's centre", "place": "1.4 Å into the GaN from interface 1", "bonds_angstrom": {"Ga157": 1.98, "Ga149": 1.98, "Ga153": 1.98, "Ga113": 2.145, "Al177": 2.214}, "iao_charge": -0.88, "N 1s shift, eV": {"HSE06": 1.24, "r²SCAN": 1.2, "PBEsol": 1.14}, "parts_of_PBEsol's_shift_eV": {"initial_state": 1.27, "final_state": -0.13}, "change_eV": {"HSE06": 1.21, "r²SCAN": 1.17, "PBEsol": 1.11}, "parts_of_PBEsol's_change_eV": {"initial_state": 1.24, "final_state": -0.13}, "size_check_eV": 0.04}], "near_atoms_angstrom": {"Ga213": [-1.92, -1.11, 0.81], "Ga221": [1.93, -1.11, 0.81], "Ga217": [0.0, 2.22, 0.81], "Al177": [0.0, 0.0, -2.69], "N165": [-1.59, -0.92, -2.53], "N169": [0.0, 1.84, -2.53], "N173": [1.59, -0.92, -2.53], "N202": [3.19, 0.04, 0.05], "N201": [-3.19, 0.04, 0.05], "N206": [1.63, 2.74, 0.05], "N229": [-1.56, -0.9, 2.63], "N207": [-1.56, -2.78, 0.05], "N233": [0.0, 1.81, 2.63], "N237": [1.56, -0.9, 2.63], "N197": [-1.63, 2.75, 0.05], "N199": [1.56, -2.78, 0.05], "Al241": [0.0, 0.0, 3.24], "N129": [0.0, 0.0, -4.9]}, "PBEsol's initial-state changes of the near atoms' lines, with no hole, eV": {"Ga213 2p": 1.93, "Ga221 2p": 1.93, "Ga217 2p": 1.92, "Al177 2p": 1.44, "N165 1s": 0.89, "N169 1s": 0.89, "N173 1s": 0.89, "N202 1s": 1.23, "N201 1s": 1.23, "N206 1s": 1.21, "N229 1s": 1.29, "N207 1s": 1.21, "N233 1s": 1.28, "N237 1s": 1.29, "N197 1s": 1.21, "N199 1s": 1.21, "Al241 2p": 1.18}}, {"charge": "+1", "net_spin_moment_mu_B": 0, "Fermi levels at which our DFT code's HSE06 has it lowest of the charges that stayed at the defect, in eV over the valence edge of GaN where that layer comes nearest, in a gap of 3.21 eV": [0.61, 3.21], "place": "3.5 Å into the Al₀.₂₅Ga₀.₇₅N from interface 1", "atoms_with_a_hole": [{"atom": "Ga221", "which": "2.0 Å from the defect's centre", "place": "4.2 Å into the Al₀.₂₅Ga₀.₇₅N from interface 1", "bonds_angstrom": {"N237": 1.937, "N199": 1.943, "N202": 1.943}, "bond_angles_degrees": [109, 109, 112], "iao_charge": 0.67, "Ga 2p shift, eV": {"HSE06": 0.67, "r²SCAN": 0.61, "PBEsol": 0.57}, "parts_of_PBEsol's_shift_eV": {"initial_state": 0.94, "final_state": -0.37}, "change_eV": {"HSE06": 0.56, "r²SCAN": 0.49, "PBEsol": 0.46}, "parts_of_PBEsol's_change_eV": {"initial_state": 0.87, "final_state": -0.41}, "size_check_eV": 0.01}, {"atom": "Al177", "which": "2.1 Å from the defect's centre", "place": "1.4 Å into the Al₀.₂₅Ga₀.₇₅N from interface 1", "bonds_angstrom": {"N173": 1.855, "N169": 1.855, "N165": 1.855}, "bond_angles_degrees": [115, 115, 115], "iao_charge": 1.0, "Al 2p shift, eV": {"HSE06": 0.94, "r²SCAN": 0.84, "PBEsol": 0.81}, "parts_of_PBEsol's_shift_eV": {"initial_state": 1.15, "final_state": -0.34}, "change_eV": {"HSE06": 0.87, "r²SCAN": 0.79, "PBEsol": 0.76}, "parts_of_PBEsol's_change_eV": {"initial_state": 1.09, "final_state": -0.33}, "size_check_eV": 0.01}, {"atom": "N129", "which": "5.1 Å from the defect's centre", "place": "1.6 Å into the GaN from interface 1", "bonds_angstrom": {"Ga157": 1.944, "Ga153": 1.944, "Ga149": 1.944, "Ga113": 1.976}, "iao_charge": -0.86, "N 1s shift, eV": {"HSE06": 0.38, "r²SCAN": 0.37, "PBEsol": 0.35}, "parts_of_PBEsol's_shift_eV": {"initial_state": 0.39, "final_state": -0.04}, "change_eV": {"HSE06": 0.35, "r²SCAN": 0.34, "PBEsol": 0.32}, "parts_of_PBEsol's_change_eV": {"initial_state": 0.36, "final_state": -0.04}, "size_check_eV": 0.01}], "near_atoms_angstrom": {"Ga217": [0.0, 1.83, 0.69], "Ga221": [1.59, -0.92, 0.69], "Ga213": [-1.59, -0.92, 0.69], "Al177": [0.0, 0.0, -2.07], "N173": [1.56, -0.9, -2.49], "N169": [0.0, 1.81, -2.5], "N165": [-1.57, -0.9, -2.49], "N206": [1.61, 2.72, 0.07], "N197": [-1.61, 2.72, 0.07], "N199": [1.55, -2.76, 0.07], "N202": [3.16, 0.04, 0.07], "N207": [-1.55, -2.76, 0.07], "N201": [-3.16, 0.04, 0.07], "N233": [0.0, 1.79, 2.63], "N237": [1.55, -0.9, 2.63], "N229": [-1.55, -0.9, 2.63], "Al241": [0.0, 0.0, 3.25], "N129": [0.0, 0.0, -5.09]}, "PBEsol's initial-state changes of the near atoms' lines, with no hole, eV": {"Ga217 2p": 0.87, "Ga221 2p": 0.87, "Ga213 2p": 0.87, "Al177 2p": 1.09, "N173 1s": 0.5, "N169 1s": 0.5, "N165 1s": 0.5, "N206 1s": 0.45, "N197 1s": 0.46, "N199 1s": 0.46, "N202 1s": 0.46, "N207 1s": 0.45, "N201 1s": 0.46, "N233 1s": 0.43, "N237 1s": 0.44, "N229 1s": 0.44, "Al241 2p": 0.3}}], "agreement_of_the_functionals_on_the_changes": {"margin": 0.1, "all methods": {"on_each_atom's_sign": {"agree": 6, "disagree": 0}, "on_each_pair's_order": {"agree": 15, "disagree": 0}}, "PBEsol against HSE06": {"on_each_atom's_sign": {"agree": 6, "disagree": 0}, "on_each_pair's_order": {"agree": 15, "disagree": 0}, "mean_difference": -0.122, "mean_absolute_difference_as_percent_of_the_mean_size": 11.3, "mean_absolute_difference_in_changes_between_atoms_as_percent_of_their_mean_size": 10.9}, "r²SCAN against HSE06": {"on_each_atom's_sign": {"agree": 5, "disagree": 0}, "on_each_pair's_order": {"agree": 10, "disagree": 0}, "mean_difference": -0.056, "mean_absolute_difference_as_percent_of_the_mean_size": 6.2, "mean_absolute_difference_in_changes_between_atoms_as_percent_of_their_mean_size": 5.9}}, "median minutes for one hole on 32 CPUs, with each functional starting from the last one's orbitals": {"PBEsol": 10.3, "r²SCAN": 8.2, "HSE06": 106.0}, "run_times": ["single points of the ground state in VASP, in PBEsol, then r²SCAN, then HSE06, 3 runs (319 to 320 atoms): 9,010 to 10,266 s each on 32 vCPUs (AMD EPYC).", "single points with a core hole in VASP, in PBEsol, then r²SCAN, then HSE06, 14 runs (319 to 320 atoms): 5,582 to 13,229 s each on 32 vCPUs (AMD EPYC, Intel Xeon).", "single points with a core hole in VASP, in PBEsol, then r²SCAN, 2 runs (319 atoms): 1,231 to 3,079 s each on 32 vCPUs (AMD EPYC, Intel Xeon).", "single points with a core hole and no empty bands in VASP, from PBEsol's ground state, in PBEsol, then r²SCAN (319 atoms): 2,747 s on 32 vCPUs (AMD EPYC)."]}